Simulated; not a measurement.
{"formula": "ZnAlBS4", "space_group": "I-4", "property": "band gap", "method": {"name": "HSE06, without phonons or spin–orbit coupling, but for the values that name the coupling", "program": "dft"}, "notes": ["HSE06's band edges were sought on its k-mesh, at points where the ground state's bands lie at or near their edges, and where its own levels pointed to a narrower gap. So a place that symmetry doesn't fix is usually taken from those bands, and is only rough.", "Coordinates of k are in the reciprocal axes of the conventional cell."], "values": {"band_gap_eV": 4.08, "gap_type": "indirect, but nearly direct", "valence_top_at": "near k = (0.54, 0.05, 0)", "conduction_bottom_at": "Γ", "least_direct_gap_eV": 4.11, "least_direct_gap_at": "Γ", "band_gap_with_spin_orbit_eV": 4.07}, "structure": {"cell": {"a": 5.352, "c": 9.155}, "sites": [["Zn", "2a", 0, 0, 0], ["Al", "2b", 0, 0, 0.5], ["B", "2c", 0, 0.5, 0.25], ["S", "8g", 0.213, 0.2765, 0.36]], "relaxed_in": "r²SCAN", "starting_structure": "a calculated one, made by putting other elements into a structure from the Materials Project or the Crystallography Open Database and relaxing it with the learned potential PET-OMat"}, "ground_state": {"method": "r²SCAN", "program": "dft", "energy_above_hull_meV_per_atom": 28, "band_gap_eV": 3.45, "magnetic_order": "none"}, "notes_on_the_results": {"notes": ["The gap with spin–orbit coupling is HSE06's, less the 0.01 eV that the coupling takes from the gap in r²SCAN on this structure."], "on_the_method": {"known_error": "In our tests on crystals other than halides to which it gave 4 to 6 eV, HSE06 missed 14 measured band gaps by 0.4 eV on average, nearly always too narrow, and 28 edges of absorption by as much, either way."}}, "run_times": {"this_property": ["HSE06 single point with band energies (7 atoms, 4×4×4 k-mesh, bands at 2 k-points): 15 s on 16 vCPUs (AMD EPYC).", "r²SCAN+SOC single point with band energies (7 atoms, 75 k-points, with a search for the band edges over many further k-points): 17 s on 16 vCPUs (AMD EPYC).", "Together these used 8.5 vCPU-minutes.", "Of these, the runs added for a study of the band edges with spin–orbit coupling (methods run: r²SCAN+SOC) used 4.5 vCPU-minutes.", "A calculation may also rest on runs that weren't added for it."]}}